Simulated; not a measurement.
{"formula": "In7AlP8", "space_group": "F-43m", "property": "surface energy and band edges", "of": {"face": "(1 1 1)", "terminations": ["4 In, with 3 P at 0.84 Å beneath it as cut", "4 P, with In3Al at 0.81 Å beneath it as cut"]}, "method": {"name": "r²SCAN+rVV10 on a slab", "program": "dft"}, "notes": ["The cut breaks 6.8 In–P (2.52 to 2.56 Å) bonds per nm², for the two new faces together.", "The slab's two sides differ, so its energy and stress are their means, and any pair of numbers is in the order of the terminations.", "The slab is bare and stoichiometric. A learned potential (PET-OMat) chose its cut.", "The remaining notes are on the crystal's structure and ground state.", "The gap in r²SCAN+rVV10 is typically 20 to 30% too narrow, by our tests."], "caution": "Some of these results are doubtful; see the notes after them.", "structure": {"cell": {"a": 11.663}, "sites": [["In", "4a", 0, 0, 0], ["In", "24g", 0.0006, 0.25, 0.25], ["Al", "4b", 0.5, 0.5, 0.5], ["P", "16e", 0.3806, 0.3806, 0.3806], ["P", "16e", 0.875, 0.875, 0.875]], "relaxed_in": "r²SCAN+rVV10", "starting_structure": "an ordered model of a disordered alloy, made by putting other elements into a structure from the Materials Project or the Crystallography Open Database and relaxing it with the learned potential PET-OMat", "slab": {"atoms": 48, "thickness_A": 20.2, "surface_cell": {"a": 8.25, "b": 8.25, "gamma": 120.0}}}, "values": {"mean_surface_energy_J_per_m2": null, "ionisation_energy_eV": null, "electron_affinity_eV": null}, "ground_state": {"method": "r²SCAN+rVV10", "program": "dft", "energy_above_hull_meV_per_atom": 9, "magnetic_order": "none"}, "notes_on_the_results": {"notes": ["As cut, the slab has an electric field inside, from a polar cut or from charge that passes between its sides, and it wasn't relaxed. Another termination of this face needn't have one. Such a field tilts a slab's levels, and makes its energy depend on its thickness. So its figures are unreliable, and none is given as a value."], "on_the_method": {"known_error": "None applies, since it gives no value."}}, "run_times": {"this_property": ["The learned potential PET-OMat, first guess at the structure, which DFT may not use (16 atoms): 8 s on 4 vCPUs (Intel Xeon).", "The learned potential PET-OMat, screening and relaxations of candidate slabs, 4 runs (at most 128 atoms): from 1.9 min (1 face) to 6.1 min (7 faces) on 16 vCPUs, summing to 13 min.", "r²SCAN+rVV10 single point, 21 runs: from 13 s (48 atoms, 9 k-points, cell with vacuum) to 12 min (160 atoms, 16 k-points, cell with vacuum) on 16 vCPUs (AMD EPYC), summing to 49 min.", "r²SCAN+rVV10 single point, 6 runs: from 13 s (16 atoms, 36 k-points) to 31 s (32 atoms, 24 k-points) on 4 vCPUs (AMD EPYC), summing to 2.2 min.", "r²SCAN+rVV10 relaxation in a fixed cell, 4 runs (4 k-points, cell with vacuum): from 14 s (32 atoms, 5 steps) to 47 s (80 atoms, 4 steps) on 16 vCPUs (AMD EPYC), summing to 1.8 min.", "r²SCAN+rVV10 single point with band energies, 2 runs (cell with vacuum): 27 s (48 atoms, 9 k-points, bands at 11 k-points) and 1.8 min (80 atoms, 6 k-points, bands at 14 k-points) on 16 vCPUs (AMD EPYC).", "r²SCAN+rVV10 single point with band energies, 2 runs (16 atoms, bands at 1 k-point): 7 s (16 k-points) and 8 s (4×4×4 k-mesh) on 4 vCPUs (AMD EPYC).", "HSE06 single point (16 atoms, 4×4×4 k-mesh): 32 s on 16 vCPUs (AMD EPYC).", "HSE06 single point, 2 runs (4 k-points, cell with vacuum): 6.0 min (32 atoms) and 19 min (48 atoms) on 16 vCPUs (AMD EPYC).", "Together these used 24 vCPU-hours.", "These runs were for 7 cuts of its faces together."]}}